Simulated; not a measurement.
{"series": "Core levels of the products of the adsorption of SiCl2 on the close-packed faces of bare metals", "what_changes": "the metal", "about": "These values are gathered from the members' own records, and the series may have further members that aren't given here. A pair of members is compared in the methods that have both. The methods disagree on it if two put it in opposite orders, each by more than any stated margin, and it's otherwise too close to tell if one is within that margin. Signs are counted likewise. A percentage is null where the mean size is within the margin. Agreement between methods doesn't show that they're right.", "quantities": [{"quantity": "Si 2p3/2 binding energy from the Fermi level, in eV", "methods_and_checks": ["Plane-wave PAW DFT in VASP 6.6.1, as the difference of total energies with and without a core hole, corrected on a surface for the hole's periodic images. Each functional takes the same structure, which r²SCAN+rVV10 in our DFT code relaxed, mostly from a learned potential's proposal. Each element's binding energies are tied to one measured line, so the functionals' agreement on their size shows little, and it's their changes between members that test them. The runs have a frozen core, and on our test molecules r²SCAN's 2p shifts of Al, Si, P and S were on average 6 to 7% larger than all-electron PySCF's, by up to 0.6 eV, and some metals' were off by as large a share or more. A small shift whose initial- and final-state parts nearly cancel can be off by a larger one. A member with unlike atoms of an element gives the sort that its note names. Unless the quantity names an element, that atom can be of another element from one member to the next, as the one that binds comes first. Outside metals each face has its own zero, its vacuum level, so a change of binding energy between faces includes that of their potentials, and spectra wouldn't show it as it stands. Members can differ in their site and coverage, and their own records have the known errors."], "members": [{"member": "bare Cu(111)", "note": "2p3/2 of Si in ClSi, bonded to Cl, and to 3 Cu of the surface; its sort is unchecked against measurements", "r²SCAN": 99.63, "RPBE": 99.68, "PBEsol": 99.84}, {"member": "bare Mo(110)", "note": "2p3/2 of Si, bonded to 4 Mo of the surface; its sort is unchecked against measurements", "r²SCAN": 98.08, "RPBE": 98.22, "PBEsol": 98.41}, {"member": "bare Ru(0001)", "note": "2p3/2 of Si in ClSi, bonded to Cl, and to 3 Ru of the surface; its sort is unchecked against measurements", "r²SCAN": 99.35, "RPBE": 99.39, "PBEsol": 99.51}, {"member": "bare Rh(111)", "note": "2p3/2 of Si in ClSi, bonded to Cl, and to 3 Rh of the surface; its sort is unchecked against measurements", "r²SCAN": 99.59, "RPBE": 99.63, "PBEsol": 99.74}, {"member": "bare W(110)", "note": "2p3/2 of Si in ClSi, bonded to Cl, and to 4 W of the surface; its sort is unchecked against measurements", "r²SCAN": 99.27, "RPBE": 99.34, "PBEsol": 99.47}, {"member": "bare Ir(111)", "note": "2p3/2 of Si in ClSi, bonded to Cl, and to 3 Ir of the surface; its sort is unchecked against measurements", "r²SCAN": 99.81, "RPBE": 99.82, "PBEsol": 99.92}], "agreement": {"margin": 0.1, "all methods": {"on_each_member's_sign": {"agree": 6, "disagree": 0}, "on_each_pair's_order": {"agree": 12, "disagree": 0, "too_close_to_tell": 3}}, "RPBE against r²SCAN": {"on_each_member's_sign": {"agree": 6, "disagree": 0}, "on_each_pair's_order": {"agree": 13, "disagree": 0, "too_close_to_tell": 2}, "mean_difference": 0.0583, "mean_absolute_difference_as_percent_of_the_mean_size": 0.1, "mean_absolute_difference_in_changes_between_members_as_percent_of_their_mean_size": 7.5}, "PBEsol against r²SCAN": {"on_each_member's_sign": {"agree": 6, "disagree": 0}, "on_each_pair's_order": {"agree": 12, "disagree": 0, "too_close_to_tell": 3}, "mean_difference": 0.193, "mean_absolute_difference_as_percent_of_the_mean_size": 0.2, "mean_absolute_difference_in_changes_between_members_as_percent_of_their_mean_size": 13.2}}}, {"quantity": "shift from free SiCl2's Si bonded to 2 Cl, in eV", "methods_and_checks": ["Plane-wave PAW DFT in VASP 6.6.1, as the difference of total energies with and without a core hole, corrected on a surface for the hole's periodic images. Each functional takes the same structure, which r²SCAN+rVV10 in our DFT code relaxed, mostly from a learned potential's proposal. Each element's binding energies are tied to one measured line, so the functionals' agreement on their size shows little, and it's their changes between members that test them. The runs have a frozen core, and on our test molecules r²SCAN's 2p shifts of Al, Si, P and S were on average 6 to 7% larger than all-electron PySCF's, by up to 0.6 eV, and some metals' were off by as large a share or more. A small shift whose initial- and final-state parts nearly cancel can be off by a larger one. A member with unlike atoms of an element gives the sort that its note names. Unless the quantity names an element, that atom can be of another element from one member to the next, as the one that binds comes first. Outside metals each face has its own zero, its vacuum level, so a change of binding energy between faces includes that of their potentials, and spectra wouldn't show it as it stands. Members can differ in their site and coverage, and their own records have the known errors."], "members": [{"member": "bare Cu(111)", "note": "2p3/2 of Si in ClSi, bonded to Cl, and to 3 Cu of the surface; counted from free SiCl2's Si bonded to 2 Cl; its sort is unchecked against measurements", "r²SCAN": -4.75, "RPBE": -4.78, "PBEsol": -4.46}, {"member": "bare Mo(110)", "note": "2p3/2 of Si, bonded to 4 Mo of the surface; counted from free SiCl2's Si bonded to 2 Cl; its sort is unchecked against measurements", "r²SCAN": -6.52, "RPBE": -6.41, "PBEsol": -6.08}, {"member": "bare Ru(0001)", "note": "2p3/2 of Si in ClSi, bonded to Cl, and to 3 Ru of the surface; counted from free SiCl2's Si bonded to 2 Cl; its sort is unchecked against measurements", "r²SCAN": -4.83, "RPBE": -4.81, "PBEsol": -4.54}, {"member": "bare Rh(111)", "note": "2p3/2 of Si in ClSi, bonded to Cl, and to 3 Rh of the surface; counted from free SiCl2's Si bonded to 2 Cl; its sort is unchecked against measurements", "r²SCAN": -4.5, "RPBE": -4.47, "PBEsol": -4.2}, {"member": "bare W(110)", "note": "2p3/2 of Si in ClSi, bonded to Cl, and to 4 W of the surface; counted from free SiCl2's Si bonded to 2 Cl; its sort is unchecked against measurements", "r²SCAN": -5.04, "RPBE": -5.05, "PBEsol": -4.84}, {"member": "bare Ir(111)", "note": "2p3/2 of Si in ClSi, bonded to Cl, and to 3 Ir of the surface; counted from free SiCl2's Si bonded to 2 Cl; its sort is unchecked against measurements", "r²SCAN": -3.86, "RPBE": -3.9, "PBEsol": -3.67}], "agreement": {"margin": 0.1, "all methods": {"on_each_member's_sign": {"agree": 6, "disagree": 0}, "on_each_pair's_order": {"agree": 14, "disagree": 0, "too_close_to_tell": 1}}, "RPBE against r²SCAN": {"on_each_member's_sign": {"agree": 6, "disagree": 0}, "on_each_pair's_order": {"agree": 14, "disagree": 0, "too_close_to_tell": 1}, "mean_difference": 0.0133, "mean_absolute_difference_as_percent_of_the_mean_size": 0.8, "mean_absolute_difference_in_changes_between_members_as_percent_of_their_mean_size": 6.4}, "PBEsol against r²SCAN": {"on_each_member's_sign": {"agree": 6, "disagree": 0}, "on_each_pair's_order": {"agree": 14, "disagree": 0, "too_close_to_tell": 1}, "mean_difference": 0.285, "mean_absolute_difference_as_percent_of_the_mean_size": 5.8, "mean_absolute_difference_in_changes_between_members_as_percent_of_their_mean_size": 10.3}}}, {"quantity": "Cl 2p3/2 binding energy from the Fermi level, in eV", "methods_and_checks": ["Plane-wave PAW DFT in VASP 6.6.1, as the difference of total energies with and without a core hole, corrected on a surface for the hole's periodic images. Each functional takes the same structure, which r²SCAN+rVV10 in our DFT code relaxed, mostly from a learned potential's proposal. Each element's binding energies are tied to one measured line, so the functionals' agreement on their size shows little, and it's their changes between members that test them. The runs have a frozen core, and on our test molecules r²SCAN's 2p shifts of Al, Si, P and S were on average 6 to 7% larger than all-electron PySCF's, by up to 0.6 eV, and some metals' were off by as large a share or more. A small shift whose initial- and final-state parts nearly cancel can be off by a larger one. A member with unlike atoms of an element gives the sort that its note names. Unless the quantity names an element, that atom can be of another element from one member to the next, as the one that binds comes first. Outside metals each face has its own zero, its vacuum level, so a change of binding energy between faces includes that of their potentials, and spectra wouldn't show it as it stands. Members can differ in their site and coverage, and their own records have the known errors."], "members": [{"member": "bare Cu(111)", "note": "2p3/2 of Cl, bonded to 3 Cu of the surface; its sort is unchecked against measurements", "r²SCAN": 198.33, "RPBE": 198.4, "PBEsol": 198.41}, {"member": "bare Mo(110)", "note": "2p3/2 of Cl, bonded to 3 Mo of the surface; its sort is unchecked against measurements", "r²SCAN": 199.32, "RPBE": 199.35, "PBEsol": 199.39}, {"member": "bare Ru(0001)", "note": "2p3/2 of Cl, bonded to 3 Ru of the surface; its sort is unchecked against measurements", "r²SCAN": 198.79, "RPBE": 198.87, "PBEsol": 198.92}, {"member": "bare Rh(111)", "note": "2p3/2 of Cl, bonded to 3 Rh of the surface; its sort is unchecked against measurements", "r²SCAN": 198.6, "RPBE": 198.69, "PBEsol": 198.74}, {"member": "bare W(110)", "note": "2p3/2 of Cl, bonded to 3 W of the surface; its sort is unchecked against measurements", "r²SCAN": 199.57, "RPBE": 199.62, "PBEsol": 199.66}, {"member": "bare Ir(111)", "note": "2p3/2 of Cl, bonded to 3 Ir of the surface; its sort is unchecked against measurements", "r²SCAN": 198.72, "RPBE": 198.81, "PBEsol": 198.86}], "agreement": {"margin": 0.1, "all methods": {"on_each_member's_sign": {"agree": 6, "disagree": 0}, "on_each_pair's_order": {"agree": 14, "disagree": 0, "too_close_to_tell": 1}}, "RPBE against r²SCAN": {"on_each_member's_sign": {"agree": 6, "disagree": 0}, "on_each_pair's_order": {"agree": 14, "disagree": 0, "too_close_to_tell": 1}, "mean_difference": 0.0683, "mean_absolute_difference_as_percent_of_the_mean_size": 0.0, "mean_absolute_difference_in_changes_between_members_as_percent_of_their_mean_size": 5.1}, "PBEsol against r²SCAN": {"on_each_member's_sign": {"agree": 6, "disagree": 0}, "on_each_pair's_order": {"agree": 14, "disagree": 0, "too_close_to_tell": 1}, "mean_difference": 0.108, "mean_absolute_difference_as_percent_of_the_mean_size": 0.1, "mean_absolute_difference_in_changes_between_members_as_percent_of_their_mean_size": 6.8}}}, {"quantity": "shift from free SiCl2's Cl bonded to Si, in eV", "methods_and_checks": ["Plane-wave PAW DFT in VASP 6.6.1, as the difference of total energies with and without a core hole, corrected on a surface for the hole's periodic images. Each functional takes the same structure, which r²SCAN+rVV10 in our DFT code relaxed, mostly from a learned potential's proposal. Each element's binding energies are tied to one measured line, so the functionals' agreement on their size shows little, and it's their changes between members that test them. The runs have a frozen core, and on our test molecules r²SCAN's 2p shifts of Al, Si, P and S were on average 6 to 7% larger than all-electron PySCF's, by up to 0.6 eV, and some metals' were off by as large a share or more. A small shift whose initial- and final-state parts nearly cancel can be off by a larger one. A member with unlike atoms of an element gives the sort that its note names. Unless the quantity names an element, that atom can be of another element from one member to the next, as the one that binds comes first. Outside metals each face has its own zero, its vacuum level, so a change of binding energy between faces includes that of their potentials, and spectra wouldn't show it as it stands. Members can differ in their site and coverage, and their own records have the known errors."], "members": [{"member": "bare Cu(111)", "note": "2p3/2 of Cl, bonded to 3 Cu of the surface; counted from free SiCl2's Cl bonded to Si; its sort is unchecked against measurements", "r²SCAN": -2.95, "RPBE": -3.05, "PBEsol": -2.81}, {"member": "bare Mo(110)", "note": "2p3/2 of Cl, bonded to 3 Mo of the surface; counted from free SiCl2's Cl bonded to Si; its sort is unchecked against measurements", "r²SCAN": -2.18, "RPBE": -2.26, "PBEsol": -2.02}, {"member": "bare Ru(0001)", "note": "2p3/2 of Cl, bonded to 3 Ru of the surface; counted from free SiCl2's Cl bonded to Si; its sort is unchecked against measurements", "r²SCAN": -2.3, "RPBE": -2.32, "PBEsol": -2.05}, {"member": "bare Rh(111)", "note": "2p3/2 of Cl, bonded to 3 Rh of the surface; counted from free SiCl2's Cl bonded to Si; its sort is unchecked against measurements", "r²SCAN": -2.4, "RPBE": -2.4, "PBEsol": -2.12}, {"member": "bare W(110)", "note": "2p3/2 of Cl, bonded to 3 W of the surface; counted from free SiCl2's Cl bonded to Si; its sort is unchecked against measurements", "r²SCAN": -1.65, "RPBE": -1.75, "PBEsol": -1.57}, {"member": "bare Ir(111)", "note": "2p3/2 of Cl, bonded to 3 Ir of the surface; counted from free SiCl2's Cl bonded to Si; its sort is unchecked against measurements", "r²SCAN": -1.85, "RPBE": -1.9, "PBEsol": -1.65}], "agreement": {"margin": 0.1, "all methods": {"on_each_member's_sign": {"agree": 6, "disagree": 0}, "on_each_pair's_order": {"agree": 11, "disagree": 0, "too_close_to_tell": 4}}, "RPBE against r²SCAN": {"on_each_member's_sign": {"agree": 6, "disagree": 0}, "on_each_pair's_order": {"agree": 13, "disagree": 0, "too_close_to_tell": 2}, "mean_difference": -0.0583, "mean_absolute_difference_as_percent_of_the_mean_size": 2.6, "mean_absolute_difference_in_changes_between_members_as_percent_of_their_mean_size": 9.3}, "PBEsol against r²SCAN": {"on_each_member's_sign": {"agree": 6, "disagree": 0}, "on_each_pair's_order": {"agree": 11, "disagree": 0, "too_close_to_tell": 4}, "mean_difference": 0.185, "mean_absolute_difference_as_percent_of_the_mean_size": 8.3, "mean_absolute_difference_in_changes_between_members_as_percent_of_their_mean_size": 16.6}}}, {"quantity": "shift from the substrate's own line, of a surface atom that the species has changed, in eV", "methods_and_checks": ["Plane-wave PAW DFT in VASP 6.6.1, as the difference of total energies with and without a core hole, corrected on a surface for the hole's periodic images. Each functional takes the same structure, which r²SCAN+rVV10 in our DFT code relaxed, mostly from a learned potential's proposal. Each element's binding energies are tied to one measured line, so the functionals' agreement on their size shows little, and it's their changes between members that test them. The runs have a frozen core, and on our test molecules r²SCAN's 2p shifts of Al, Si, P and S were on average 6 to 7% larger than all-electron PySCF's, by up to 0.6 eV, and some metals' were off by as large a share or more. A small shift whose initial- and final-state parts nearly cancel can be off by a larger one. A member with unlike atoms of an element gives the sort that its note names. Unless the quantity names an element, that atom can be of another element from one member to the next, as the one that binds comes first. Outside metals each face has its own zero, its vacuum level, so a change of binding energy between faces includes that of their potentials, and spectra wouldn't show it as it stands. Members can differ in their site and coverage, and their own records have the known errors."], "members": [{"member": "bare Cu(111)", "note": "2p3/2 of surface Cu bonded to 9 Cu, and to Si of the species; its sort is unchecked against measurements", "r²SCAN": 0.27, "RPBE": 0.27, "PBEsol": 0.28}, {"member": "bare Mo(110)", "note": "3d5/2 of surface Mo bonded to 10 Mo, and to Si of the species; its sort is unchecked against measurements", "r²SCAN": -0.24, "RPBE": -0.26, "PBEsol": -0.26}, {"member": "bare Ru(0001)", "note": "3d5/2 of surface Ru bonded to 9 Ru, and to Si of the species; its sort is unchecked against measurements", "r²SCAN": -0.4, "RPBE": -0.4, "PBEsol": -0.4}, {"member": "bare Rh(111)", "note": "3d5/2 of surface Rh bonded to 9 Rh, and to Si of the species; its sort is unchecked against measurements", "r²SCAN": -0.27, "RPBE": -0.3, "PBEsol": -0.32}, {"member": "bare W(110)", "note": "4f7/2 of surface W bonded to 10 W, and to Si of the species; its sort is unchecked against measurements", "r²SCAN": -0.15, "RPBE": -0.15, "PBEsol": -0.14}, {"member": "bare Ir(111)", "note": "4f7/2 of surface Ir bonded to 9 Ir, and to Si of the species; its sort is unchecked against measurements", "r²SCAN": -0.41, "RPBE": -0.41, "PBEsol": -0.41}], "agreement": {"margin": 0.1, "all methods": {"on_each_member's_sign": {"agree": 6, "disagree": 0}, "on_each_pair's_order": {"agree": 10, "disagree": 0, "too_close_to_tell": 5}}, "RPBE against r²SCAN": {"on_each_member's_sign": {"agree": 6, "disagree": 0}, "on_each_pair's_order": {"agree": 11, "disagree": 0, "too_close_to_tell": 4}, "mean_difference": -0.00833, "mean_absolute_difference_as_percent_of_the_mean_size": 2.9, "mean_absolute_difference_in_changes_between_members_as_percent_of_their_mean_size": 5.0}, "PBEsol against r²SCAN": {"on_each_member's_sign": {"agree": 6, "disagree": 0}, "on_each_pair's_order": {"agree": 10, "disagree": 0, "too_close_to_tell": 5}, "mean_difference": -0.00833, "mean_absolute_difference_as_percent_of_the_mean_size": 5.2, "mean_absolute_difference_in_changes_between_members_as_percent_of_their_mean_size": 9.3}}}]}